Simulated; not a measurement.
{"formula": "BaSrGe4", "space_group": "Immm", "property": "plasma frequency and Fermi velocity", "method": {"name": "r²SCAN", "program": "The DFT code and BoltzTraP2 26.3.1", "known_error": "In our tests on 28 metals, its plasma frequencies missed the measured ones by 13% in the median and were mostly too high, most of all in the magnets Fe and FeSn, at 1.7 and 2.6 times the measured."}, "notes": ["BoltzTraP2 interpolated the bands from 578 irreducible k-points. The sums over the Fermi surface are at 300 K, without spin–orbit coupling. The plasma frequency is Drude's, unscreened. All electrons are taken to have one mean free path λ, which isn't calculated. Correlations that make electrons heavier are left out."], "values": {"plasma_frequency_eV": 4.61, "rms_fermi_velocity_1e5_m_per_s": 7.51, "resistivity_times_mean_free_path_1e-16_ohm_m2": 18.0, "lowest_plasma_frequency_eV": 2.8, "highest_plasma_frequency_eV": 5.8, "resistivity_times_mean_free_path_along_best_axis_1e-16_ohm_m2": 12.2, "resistivity_times_mean_free_path_along_worst_axis_1e-16_ohm_m2": 44.2}, "structure": {"cell": {"a": 4.141, "b": 8.211, "c": 9.578}, "sites": [["Ba", "2a", 0, 0, 0], ["Sr", "2c", 0.5, 0.5, 0], ["Ge", "8l", 0, 0.3369, 0.2371]], "relaxed_in": "r²SCAN", "starting_structure": "a calculated one from the Alexandria database"}, "ground_state": {"method": "r²SCAN", "program": "dft", "energy_above_hull_meV_per_atom": 89, "magnetic_order": "none"}, "notes_on_the_results": {"notes": ["The plasma frequency is 5.80 eV along b, 4.72 along a and 2.80 along c, with a root mean square of 4.61. On their own k-mesh, these sums have 0.39 states per eV and atom at the Fermi level.", "The resistivity times λ is 12.2 × 10⁻¹⁶ Ω m² along b, 16.2 along a and 44.2 along c, with a harmonic mean of 18.0."]}, "run_times": {"this_property": ["r²SCAN single point with band energies (6 atoms, 320 k-points, bands at 98 k-points): 18 s on 4 vCPUs (AMD EPYC).", "r²SCAN single point with band energies, 4 runs (6 atoms, 320 k-points): from 5 s (bands at 218 k-points) to 11 s (bands at 578 k-points) on 16 vCPUs (AMD EPYC), summing to 33 s.", "BoltzTraP2, band interpolation and Boltzmann transport, 3 runs (6 atoms, 4 bands): from 10 s (98 irreducible k-points) to 11 s (218 irreducible k-points) on 4 vCPUs (Intel Xeon), summing to 31 s.", "Together these used 12 vCPU-minutes."]}}